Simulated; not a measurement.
{"capacitor": "A film of polar (Pca2₁) HfO₂ (111), 6 cation planes thick, at the polar bulk's lattice, between Ni(111) electrodes", "model": "It's a periodic stack at 0 K, which starts as one domain with abrupt, coherent interfaces, though the search may move their outermost anions. One slab of the electrode joins the film's top to the next image's bottom, which shorts the capacitor. The cell's area is 44.9 Å², each plane has 4 of the film's cations, and the electrodes are strained onto it. Unless a change is named, the film starts stoichiometric, with each face ending in a whole plane of O, one for each outermost cation. Its polar axis is at about 55° to its normal. Polarisation is counted from the cubic fluorite's, with every O kept between its two planes of cations.", "method": "Plane-wave PAW DFT in VASP 6.6.1 at 520 eV, with 4 irreducible k-points, Gaussian smearing of 0.15 eV and collinear spin. For each face the learned potential PET-MAD proposed structures, from a basin-hopping search of the registry and the outermost atoms' places, at one orientation of the electrode. Where it found several low ones, they were ranked by three DFT steps each, in a film of 4 cation planes whose middle was held as in the bulk. The whole stack's atoms and its third cell vector were then relaxed in r²SCAN+rVV10, with PET-MAD proposing the steps. Every other method is a single point on that structure. A barrier is the distance from the Fermi level to the film's band edge, extrapolated to its outermost cations along the straight line of the electrostatic potential at its middle's atoms, whose slope is the field. In a polar (001) fluorite that line is fitted with a tail from each face, which falls to 31% a plane, so its field is the one that the middle would have without the faces' distortions. r²SCAN+rVV10's edges are those of a crystal that repeats the film's middle, on a Γ-centred mesh and without spin–orbit coupling. Each other method's edges are those, moved by its difference from r²SCAN+rVV10 in the bulk. r²SCAN+rVV10, PBEsol, LDA and RPBE, whose gaps are too small, are each self-consistent in the whole stack. The values with HSE06's edges keep r²SCAN+rVV10's potential and Fermi level in the stack. The polarisation is the Berry phase of the crystal that repeats the middle, and the displacement field adds the electrons' response to the film's field, by PBEsol's optical permittivity. A layer's offset is null where it lacks a fifth or more of the bulk's anions. A contact is a pair within 1.2 times the sum of its covalent radii, and isn't a bond where anions lie between two metals.", "known_errors": "These ideal interfaces miss our marks against measured ones, which are rough, oxidised and full of defects. Our 52 barriers with HSE06's edges are a mean of 0.6 eV (28%) off, counting three that we couldn't calculate as wholly wrong, and their changes between electrodes 0.47 eV (94%), with 71% of signs right. In GaN the Fermi level always came out too near the valence band, by up to 1.2 eV. In our own tests, HSE06 in the whole stack differed from its edges alone by a mean of 0.15 eV, and by up to 0.7 (25%). An electrode twice as thick moved two stacks' barriers by up to 0.07 eV (3%), and Quantum ESPRESSO matched VASP's PBEsol barriers to a mean of 0.01 eV (under 1%). The barriers' changes on switching also miss our mark. Eight are a mean of 0.7 eV (130%) from measured ones, which is worse than guessing no change. SrRuO₃'s screening length on BaTiO₃ is 2.1 and 3.4 times two measured ones. An electrode twice as thick moved two stacks' changes by 0.05 eV (14 and 10%). Faces of nearly the same energy can have very different barriers, and the search can miss a lower one. Between HfO₂, Hf₀.₅Zr₀.₅O₂ and ZrO₂ on one electrode, beyond the usual shift between those films, 30% of the barriers differed by over 0.25 eV (14% of their mean), and the worst by 2.5 eV, which can reverse the change on switching. So such a difference may come from the face that was found, and not from the film or electrode.", "numerical_checks": "The relaxation took 37 DFT points, and left a largest force of 0.059 eV/Å. A finer k-mesh moves PBEsol's barriers by up to 0.002 eV (0.0% of its gap), and the voltage across the film from 0.026 to 0.029 V (by 9%).", "the_film's_bulk": {"lattice": "stress-free", "atoms_in_its_cell": 12, "that_cell's_r²SCAN+rVV10_edges_A": [5.221, 5.012, 5.035], "angles_deg": [90.0, 90.0, 90.0], "gaps_eV": {"r²SCAN+rVV10": 4.95, "PBEsol": 4.36, "LDA": 4.28, "RPBE": 4.54, "TASK": 5.82, "HSE06": 6.12}, "the_polar_phase's_r²SCAN+rVV10_polarisation_across_the_film_uC_per_cm2": 32.0, "its_PBEsol_optical_permittivity": 5.09}, "the_electrodes": {"crystal": "fcc Ni", "face": "Ni(111)", "r²SCAN+rVV10_bulk_a_b_c_A": [3.469, 3.469, 3.469], "principal_strains_to_fit_the_film_percent": [-0.9, -3.5], "atomic_planes": 5, "atoms_in_its_first_plane": {"Ni": 9}}, "on_switching": {"about": "The downward state is the upward one inverted. Each polarity has its own lowest interfaces, so these include any change in their bonding or registry, which a real electrode may not follow. The effective screening length is ε₀ times the barrier's change over the displacement field's, and is negative where that bonding outweighs the imperfect screening.", "either_electrode": {"electron_barrier_with_the_polarisation_pointing_away_less_towards_it_eV": {"r²SCAN+rVV10": -0.08, "PBEsol": -0.03, "LDA": -0.01, "RPBE": -0.04, "the_methods_agree_in_sign": "too close to tell", "PBEsol_on_a_finer_k-mesh": -0.03}, "r²SCAN+rVV10_effective_screening_length_A": -0.011}}, "polarised_upwards": {"outcome": "It stays polar, with 100% of the bulk's polarisation across its middle.", "between_the_outermost_cation_planes_A": 14.7, "barriers_at_the_bottom_and_top_eV": {"HSE06's edges on r²SCAN+rVV10's line-up": {"for_electrons": [2.31, 2.39], "for_holes": [3.8, 3.72]}, "r²SCAN+rVV10": {"for_electrons": [1.89, 1.97], "for_holes": [3.05, 2.97]}, "PBEsol": {"for_electrons": [1.77, 1.8], "for_holes": [2.58, 2.56]}, "LDA": {"for_electrons": [1.73, 1.74], "for_holes": [2.54, 2.53]}, "RPBE": {"for_electrons": [1.86, 1.9], "for_holes": [2.68, 2.64]}, "PBEsol_on_a_finer_k-mesh": {"for_electrons": [1.77, 1.8], "for_holes": [2.58, 2.55]}}, "upward_field_in_the_film_MV_per_cm": {"r²SCAN+rVV10": 0.5, "PBEsol": 0.2, "LDA": 0.1, "RPBE": 0.3}, "r²SCAN+rVV10_in_the_middle": {"upward_polarisation_of_its_structure_at_no_field_uC_per_cm2": 32.1, "upward_displacement_field_uC_per_cm2": 32.4, "strain_across_the_film_percent": 0.0}, "r²SCAN+rVV10_cation_planes_from_the_bottom": {"height_A": [0.0, 2.94, 5.87, 8.81, 11.75, 14.7], "cations'_offset_above_their_layer's_anions_A": [0.15, 0.17, 0.17, 0.17, 0.17, 0.21], "that_offset_in_the_bulk_A": [0.17, 0.17, 0.17, 0.17, 0.17, 0.17], "states_at_the_Fermi_level_per_eV_and_cation": [0.043, 0.0024, 0.00016, 0.00022, 0.004, 0.076], "cations'_mean_Bader_charge_e": [2.58, 2.66, 2.66, 2.66, 2.65, 2.52]}, "r²SCAN+rVV10_interfaces": {"bottom": {"outermost_cations_to_the_electrode's_first_plane_A": 2.75, "that_plane's_buckling_A": 0.42, "outermost_non-metals'_heights_beyond_those_cations_A": {"O": [0.57, 0.71, 0.86, 1.26]}, "contacts_from_the_film_to_the_electrode": [{"pair": "O–Ni", "per_nm2": 13.4, "shortest_and_mean_A": [1.94, 2.04]}, {"pair": "Hf–Ni", "per_nm2": 31.2, "shortest_and_mean_A": [2.88, 3.19]}], "Bader_charge_of_the_electrode's_nearer_half_e_per_nm2": 1.32, "outermost_non-metals'_mean_Bader_charges_e": {"O": -1.26}, "mean_moment_in_the_electrode's_first_plane_muB": 0.74, "search": "PET-MAD relaxed 192 structures, and DFT tried 4. In J/m² over the chosen one they had 0.00, 0.03, 0.03, 0.07 in r²SCAN+rVV10, roughly, and 0.00, 0.01, 0.01, 0.11 on PET-MAD."}, "top": {"outermost_cations_to_the_electrode's_first_plane_A": 2.56, "that_plane's_buckling_A": 0.51, "outermost_non-metals'_heights_beyond_those_cations_A": {"O": [0.04, 0.5, 0.64, 0.88]}, "contacts_from_the_film_to_the_electrode": [{"pair": "O–Ni", "per_nm2": 11.1, "shortest_and_mean_A": [1.9, 2.06]}, {"pair": "Hf–Ni", "per_nm2": 42.4, "shortest_and_mean_A": [2.65, 3.16]}], "Bader_charge_of_the_electrode's_nearer_half_e_per_nm2": -0.69, "outermost_non-metals'_mean_Bader_charges_e": {"O": -1.27}, "mean_moment_in_the_electrode's_first_plane_muB": 0.65, "search": "PET-MAD relaxed 192 structures, and DFT tried 4. In J/m² over the chosen one they had 0.00, 0.02, 0.00, 0.03 in r²SCAN+rVV10, roughly, and -0.01, -0.01, 0.00, 0.01 on PET-MAD."}}, "r²SCAN+rVV10_structure": {"formula": "O48Hf24Ni45", "cell_A": [[-3.471, 6.199, 0.0], [-7.237, 0.0, 0.0], [-0.672, 3.494, 28.154]], "only_these_atoms_are_printed": "those from 0.7 Å inside the outermost cations' planes to 3.7 Å outside", "atoms_x_y_z_A": "Ni -10.09 5.70 -2.95; Ni -8.89 3.64 -2.91; Ni -7.65 5.68 -2.83; Ni -5.25 5.66 -2.77; Ni -2.93 1.54 -2.76; Ni -7.79 1.53 -2.73; Ni -6.49 3.62 -2.70; Ni -4.02 3.64 -2.59; Ni -5.35 1.53 -2.53; O -7.78 4.42 -1.26; O -1.07 1.58 -0.86; O -3.31 4.16 -0.71; O -5.53 1.20 -0.57; O -5.46 5.28 -0.20; Hf -3.48 6.17 -0.16; Hf -3.79 0.00 -0.03; Hf -5.09 3.19 0.04; Hf -8.85 3.23 0.15; O -3.37 1.97 0.54; O -4.95 5.48 14.06; Hf -6.61 4.29 14.56; Hf -3.18 4.25 14.62; O -8.51 3.51 14.73; Hf -0.97 1.26 14.76; Hf -4.82 1.34 14.85; O -6.48 0.02 15.19; O -2.86 1.59 15.34; O -4.91 3.44 15.57; Ni -8.53 3.64 16.98; Ni -9.73 5.73 17.10; Ni -7.27 5.68 17.21; Ni -2.59 1.54 17.22; Ni -6.12 3.60 17.25; Ni -3.75 3.63 17.31; Ni -4.90 5.72 17.35; Ni -7.41 1.57 17.38; Ni -4.99 1.51 17.49"}}, "run_times": ["r²SCAN+rVV10 relaxation of the film's bulk crystal in VASP (12 atoms): 676 s on 32 vCPUs (AMD EPYC).", "r²SCAN+rVV10, PBEsol, LDA, RPBE, TASK band edges of the film's bulk crystal in VASP (12 atoms): 71 s on 32 vCPUs (AMD EPYC).", "HSE06 band edges of the film's bulk crystal in VASP (12 atoms): 1,942 s on 32 vCPUs (AMD EPYC).", "r²SCAN+rVV10 Berry phases and PBEsol optical permittivity of the film's bulk crystal in VASP (12 atoms): 841 s on 32 vCPUs (AMD EPYC).", "r²SCAN+rVV10 relaxation of an electrode's bulk crystal in VASP (4 atoms): 412 s on 16 vCPUs (AMD EPYC).", "search for an interface's structure with the learned potential PET-MAD, 2 runs (81 atoms): 369 to 576 s each on 32 vCPUs (AMD EPYC, Intel Xeon).", "first relaxation of a capacitor with the learned potential PET-MAD, 8 runs (93 to 117 atoms): 17 to 32 s each on 8 vCPUs (AMD EPYC).", "r²SCAN+rVV10 relaxation of a capacitor in VASP, with steps from PET-MAD, 9 runs (93 to 117 atoms): 2,813 to 14,637 s each on 32 vCPUs (AMD EPYC, Intel Xeon).", "r²SCAN+rVV10 single point of a capacitor in VASP, with Bader charges by critic2 (117 atoms): 4,583 s on 32 vCPUs (AMD EPYC).", "PBEsol, LDA, RPBE single points of a capacitor in VASP (117 atoms): 2,958 s on 32 vCPUs (Intel Xeon).", "PBEsol single point of a capacitor in VASP (117 atoms): 4,065 s on 32 vCPUs (Intel Xeon).", "single points of a capacitor in VASP, with no result: 4,367 s on 32 vCPUs (Intel Xeon).", "r²SCAN+rVV10 band edges and Berry phase of a crystal that repeats the film's middle in VASP (12 atoms): 103 s on 32 vCPUs (Intel Xeon)."]}